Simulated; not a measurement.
{"material": "amorphous Zn₀.₇Sc₀.₃O₀.₇N₀.₃ on 4H-SiC", "family": "amorphous insulators on GaN and silicon carbide", "design": {"channel": "4H-SiC", "host": "Zn", "guest": "Sc", "share": 0.3, "nitrogen": 0.3}, "what": "one periodic stack of amorphous Zn₀.₇Sc₀.₃O₀.₇N₀.₃ and 4H-SiC(0001), with two interfaces", "formula": "Sc19Zn44C120H24N23O50Si120", "method": "Quenched from the melt with the learned potential PET-MAD, and partly relaxed in r²SCAN with the channel's inner planes held. The barriers use this stack's line-up, HSE06 edges for the channel, and dielectric-dependent PBE0 edges for the vibrating glass. The channel is two mirrored halves, whose backs are capped with hydrogen and face each other across a gap.", "check_against_measurements": {"summary": "Barriers for holes were compared with 18 photoemission values from three groups, mostly of simple oxides on GaN. A change of insulator within one group's values was 0.63 eV off, against 1.03 eV for predicting no change, but among the metal oxides alone it was hardly better than predicting no change. Barriers for electrons failed the same check (1.6 eV off, no better than no change), and oxynitrides, the interface's own dipole and the other properties are unchecked.", "properties": {"barrier for holes": {"bar": "missed, with an error in a change of 0.63 eV, where 0.5 was allowed and predicting no change gives 1.03", "least_change_taken_as_resolved": "0.65 eV"}}, "failed": {"barrier for electrons": "an error in a change of 1.63 eV, against a bar of 0.50 and 1.60 for predicting no change"}}, "known_limit": "Against 12 measured cases on GaN and SiC, ten of this method's conduction edges were within about 0.8 eV, as often high as low. MgO's was about 3 eV too low, and that of an oxide of Al and Ti 1.5 eV too high. So a change in the barrier for electrons between insulators was no better than predicting none.", "caveats": ["By our own rule, a cell is partly crystallised if its cations' strongest Bragg peak is over half a perfect crystal's. Glassy ones have 0.15 to 0.4 of it, and some lie between.", "The hybrid's gaps of these glasses can miss those of real films by about 2 eV either way. Silica's is 9.9 eV against a measured 8.9 (Afanas'ev and Stesmans, 2000), and MgO's barriers on GaN are 2.3 eV for holes and 0.1 for electrons, against a measured 1.2 and 2.8 (Supardan and colleagues, 2019)."], "quench_ps": 13.8, "partly_crystallised": false, "strongest_bragg_peak_of_the_cations": 0.437, "barriers_ev": {"electrons": -1.319, "holes": 1.032}, "r2scan_gap_at_one_k_point_ev": 0.923, "largest_force_left_ev_angstrom": 0.082, "structure_from_learned_potential": {"lattice_angstrom": [[9.228, 5.328, 0.0], [-9.228, 5.328, 0.0], [0.0, 0.0, 47.467]], "sites_fractional": [["Si", 0.9985, 0.4966, 0.5797], ["Si", 0.1674, 0.8374, 0.5794], ["Si", 0.9962, 0.9995, 0.5793], ["Si", 0.1631, 0.3317, 0.5789], ["Si", 0.3329, 0.6706, 0.5772], ["Si", 0.3309, 0.1678, 0.5785], ["Si", 0.4936, 0.4994, 0.5768], ["Si", 0.6632, 0.8334, 0.5769], ["Si", 0.4993, 0.0028, 0.5782], ["Si", 0.6636, 0.3342, 0.5768], ["Si", 0.8324, 0.6703, 0.5785], ["Si", 0.8291, 0.1673, 0.576], ["C", 0.164, 0.6672, 0.5656], ["C", 0.3323, 0.0017, 0.5648], ["C", 0.1639, 0.1667, 0.5653], ["C", 0.3281, 0.5003, 0.5648], ["C", 0.4984, 0.8354, 0.5641], ["C", 0.4959, 0.334, 0.564], ["C", 0.6637, 0.6665, 0.5644], ["C", 0.8306, 0.9997, 0.5643], ["C", 0.6639, 0.1676, 0.5635], ["C", 0.8344, 0.5022, 0.565], ["C", 0.9997, 0.8353, 0.565], ["C", 0.9988, 0.3333, 0.5646], ["Si", 0.1656, 0.6667, 0.5251], ["Si", 0.3328, 0.0002, 0.5248], ["Si", 0.1661, 0.1665, 0.525], ["Si", 0.332, 0.4997, 0.5245], ["Si", 0.4997, 0.8338, 0.5243], ["Si", 0.499, 0.3332, 0.5244], ["Si", 0.6665, 0.6666, 0.5245], ["Si", 0.8331, 0.9997, 0.5244], ["Si", 0.666, 0.1667, 0.5241], ["Si", 0.8343, 0.5008, 0.5249], ["Si", 0.0002, 0.8337, 0.525], ["Si", 0.0, 0.3338, 0.5246], ["C", 0.1667, 0.5, 0.5111], ["C", 0.3333, 0.8333, 0.5111], ["C", 0.1667, 1.0, 0.5111], ["C", 0.3333, 0.3333, 0.5111], ["C", 0.5, 0.6667, 0.5111], ["C", 0.5, 0.1667, 0.5111], ["C", 0.6667, 0.5, 0.5111], ["C", 0.8333, 0.8333, 0.5111], ["C", 0.6667, 1.0, 0.5111], ["C", 0.8333, 0.3333, 0.5111], ["C", 0.0, 0.6667, 0.5111], ["C", 0.0, 0.1667, 0.5111], ["Si", 0.1667, 0.5, 0.4712], ["Si", 0.3333, 0.8333, 0.4712], ["Si", 0.1667, 1.0, 0.4712], ["Si", 0.3333, 0.3333, 0.4712], ["Si", 0.5, 0.6667, 0.4712], ["Si", 0.5, 0.1667, 0.4712], ["Si", 0.6667, 0.5, 0.4712], ["Si", 0.8333, 0.8333, 0.4712], ["Si", 0.6667, 1.0, 0.4712], ["Si", 0.8333, 0.3333, 0.4712], ["Si", 0.0, 0.6667, 0.4712], ["Si", 0.0, 0.1667, 0.4712], ["C", 0.1667, 0.6667, 0.458], ["C", 0.3333, 0.0, 0.458], ["C", 0.1667, 0.1667, 0.458], ["C", 0.3333, 0.5, 0.458], ["C", 0.5, 0.8333, 0.458], ["C", 0.5, 0.3333, 0.458], ["C", 0.6667, 0.6667, 0.458], ["C", 0.8333, 0.0, 0.458], ["C", 0.6667, 0.1667, 0.458], ["C", 0.8333, 0.5, 0.458], ["C", 0.0, 0.8333, 0.458], ["C", 0.0, 0.3333, 0.458], ["Si", 0.1667, 0.6667, 0.4182], ["Si", 0.3333, 0.0, 0.4182], ["Si", 0.1667, 0.1667, 0.4182], ["Si", 0.3333, 0.5, 0.4182], ["Si", 0.5, 0.8333, 0.4182], ["Si", 0.5, 0.3333, 0.4182], ["Si", 0.6667, 0.6667, 0.4182], ["Si", 0.8333, 0.0, 0.4182], ["Si", 0.6667, 0.1667, 0.4182], ["Si", 0.8333, 0.5, 0.4182], ["Si", 0.0, 0.8333, 0.4182], ["Si", 0.0, 0.3333, 0.4182], ["C", 1.0, 0.5, 0.4051], ["C", 0.1667, 0.8333, 0.4051], ["C", 0.0, 0.0, 0.4051], ["C", 0.1667, 0.3333, 0.4051], ["C", 0.3333, 0.6667, 0.4051], ["C", 0.3333, 0.1667, 0.4051], ["C", 0.5, 0.5, 0.4051], ["C", 0.6667, 0.8333, 0.4051], ["C", 0.5, 1.0, 0.4051], ["C", 0.6667, 0.3333, 0.4051], ["C", 0.8333, 0.6667, 0.4051], ["C", 0.8333, 0.1667, 0.4051], ["Si", 1.0, 0.5, 0.3652], ["Si", 0.1667, 0.8333, 0.3652], ["Si", 0.0, 0.0, 0.3652], ["Si", 0.1667, 0.3333, 0.3652], ["Si", 0.3333, 0.6667, 0.3652], ["Si", 0.3333, 0.1667, 0.3652], ["Si", 0.5, 0.5, 0.3652], ["Si", 0.6667, 0.8333, 0.3652], ["Si", 0.5, 1.0, 0.3652], ["Si", 0.6667, 0.3333, 0.3652], ["Si", 0.8333, 0.6667, 0.3652], ["Si", 0.8333, 0.1667, 0.3652], ["C", 0.1667, 0.6667, 0.3519], ["C", 0.3333, 0.0, 0.3519], ["C", 0.1667, 0.1667, 0.3519], ["C", 0.3333, 0.5, 0.3519], ["C", 0.5, 0.8333, 0.3519], ["C", 0.5, 0.3333, 0.3519], ["C", 0.6667, 0.6667, 0.3519], ["C", 0.8333, 0.0, 0.3519], ["C", 0.6667, 0.1667, 0.3519], ["C", 0.8333, 0.5, 0.3519], ["C", 0.0, 0.8333, 0.3519], ["C", 0.0, 0.3333, 0.3519], ["H", 0.1667, 0.6667, 0.3293], ["H", 0.3333, 0.0, 0.3293], ["H", 0.1667, 0.1667, 0.3293], ["H", 0.3333, 0.5, 0.3293], ["H", 0.5, 0.8333, 0.3293], ["H", 0.5, 0.3333, 0.3293], ["H", 0.6667, 0.6667, 0.3293], ["H", 0.8333, 0.0, 0.3293], ["H", 0.6667, 0.1667, 0.3293], ["H", 0.8333, 0.5, 0.3293], ["H", 0.0, 0.8333, 0.3293], ["H", 0.0, 0.3333, 0.3293], ["Si", 0.0038, 0.503, 0.002], ["Si", 0.1702, 0.8408, 0.9984], ["Si", 0.0013, 0.0033, 0.996], ["Si", 0.1683, 0.3361, 0.9994], ["Si", 0.3361, 0.6752, 0.9977], ["Si", 0.3358, 0.1698, 0.9997], ["Si", 0.5062, 0.5066, 0.9985], ["Si", 0.6721, 0.8405, 0.0003], ["Si", 0.5012, 0.0041, 0.0007], ["Si", 0.6677, 0.3356, 1.0], ["Si", 0.8428, 0.6692, 0.9989], ["Si", 0.8367, 0.1705, 0.0015], ["C", 0.17, 0.6733, 0.0128], ["C", 0.3354, 0.0042, 0.0135], ["C", 0.1681, 0.1698, 0.0122], ["C", 0.3357, 0.5047, 0.0119], ["C", 0.502, 0.837, 0.0134], ["C", 0.5014, 0.3372, 0.013], ["C", 0.6728, 0.6715, 0.0124], ["C", 0.838, 0.0042, 0.0136], ["C", 0.6685, 0.1696, 0.0139], ["C", 0.8346, 0.5007, 0.0146], ["C", 0.004, 0.8393, 0.0125], ["C", 0.0048, 0.3361, 0.0141], ["Si", 0.1671, 0.6679, 0.0525], ["Si", 0.3332, 0.0004, 0.0529], ["Si", 0.1664, 0.1668, 0.0522], ["Si", 0.3339, 0.5009, 0.0521], ["Si", 0.4999, 0.8334, 0.0527], ["Si", 0.5002, 0.3343, 0.0526], ["Si", 0.6679, 0.6673, 0.0523], ["Si", 0.8347, 0.0003, 0.0528], ["Si", 0.6667, 0.167, 0.0531], ["Si", 0.8338, 0.5003, 0.0533], ["Si", 0.0007, 0.8348, 0.052], ["Si", 0.0011, 0.3341, 0.0533], ["C", 0.1667, 0.5, 0.0662], ["C", 0.3333, 0.8333, 0.0662], ["C", 0.1667, 1.0, 0.0662], ["C", 0.3333, 0.3333, 0.0662], ["C", 0.5, 0.6667, 0.0662], ["C", 0.5, 0.1667, 0.0662], ["C", 0.6667, 0.5, 0.0662], ["C", 0.8333, 0.8333, 0.0662], ["C", 0.6667, 1.0, 0.0662], ["C", 0.8333, 0.3333, 0.0662], ["C", 0.0, 0.6667, 0.0662], ["C", 0.0, 0.1667, 0.0662], ["Si", 0.1667, 0.5, 0.1061], ["Si", 0.3333, 0.8333, 0.1061], ["Si", 0.1667, 1.0, 0.1061], ["Si", 0.3333, 0.3333, 0.1061], ["Si", 0.5, 0.6667, 0.1061], ["Si", 0.5, 0.1667, 0.1061], ["Si", 0.6667, 0.5, 0.1061], ["Si", 0.8333, 0.8333, 0.1061], ["Si", 0.6667, 1.0, 0.1061], ["Si", 0.8333, 0.3333, 0.1061], ["Si", 0.0, 0.6667, 0.1061], ["Si", 0.0, 0.1667, 0.1061], ["C", 0.1667, 0.6667, 0.1194], ["C", 0.3333, 0.0, 0.1194], ["C", 0.1667, 0.1667, 0.1194], ["C", 0.3333, 0.5, 0.1194], ["C", 0.5, 0.8333, 0.1194], ["C", 0.5, 0.3333, 0.1194], ["C", 0.6667, 0.6667, 0.1194], ["C", 0.8333, 0.0, 0.1194], ["C", 0.6667, 0.1667, 0.1194], ["C", 0.8333, 0.5, 0.1194], ["C", 0.0, 0.8333, 0.1194], ["C", 0.0, 0.3333, 0.1194], ["Si", 0.1667, 0.6667, 0.1591], ["Si", 0.3333, 0.0, 0.1591], ["Si", 0.1667, 0.1667, 0.1591], ["Si", 0.3333, 0.5, 0.1591], ["Si", 0.5, 0.8333, 0.1591], ["Si", 0.5, 0.3333, 0.1591], ["Si", 0.6667, 0.6667, 0.1591], ["Si", 0.8333, 0.0, 0.1591], ["Si", 0.6667, 0.1667, 0.1591], ["Si", 0.8333, 0.5, 0.1591], ["Si", 0.0, 0.8333, 0.1591], ["Si", 0.0, 0.3333, 0.1591], ["C", 1.0, 0.5, 0.1723], ["C", 0.1667, 0.8333, 0.1723], ["C", 0.0, 0.0, 0.1723], ["C", 0.1667, 0.3333, 0.1723], ["C", 0.3333, 0.6667, 0.1723], ["C", 0.3333, 0.1667, 0.1723], ["C", 0.5, 0.5, 0.1723], ["C", 0.6667, 0.8333, 0.1723], ["C", 0.5, 1.0, 0.1723], ["C", 0.6667, 0.3333, 0.1723], ["C", 0.8333, 0.6667, 0.1723], ["C", 0.8333, 0.1667, 0.1723], ["Si", 1.0, 0.5, 0.2122], ["Si", 0.1667, 0.8333, 0.2122], ["Si", 0.0, 0.0, 0.2122], ["Si", 0.1667, 0.3333, 0.2122], ["Si", 0.3333, 0.6667, 0.2122], ["Si", 0.3333, 0.1667, 0.2122], ["Si", 0.5, 0.5, 0.2122], ["Si", 0.6667, 0.8333, 0.2122], ["Si", 0.5, 1.0, 0.2122], ["Si", 0.6667, 0.3333, 0.2122], ["Si", 0.8333, 0.6667, 0.2122], ["Si", 0.8333, 0.1667, 0.2122], ["C", 0.1667, 0.6667, 0.2255], ["C", 0.3333, 0.0, 0.2255], ["C", 0.1667, 0.1667, 0.2255], ["C", 0.3333, 0.5, 0.2255], ["C", 0.5, 0.8333, 0.2255], ["C", 0.5, 0.3333, 0.2255], ["C", 0.6667, 0.6667, 0.2255], ["C", 0.8333, 0.0, 0.2255], ["C", 0.6667, 0.1667, 0.2255], ["C", 0.8333, 0.5, 0.2255], ["C", 0.0, 0.8333, 0.2255], ["C", 0.0, 0.3333, 0.2255], ["H", 0.1667, 0.6667, 0.248], ["H", 0.3333, 0.0, 0.248], ["H", 0.1667, 0.1667, 0.248], ["H", 0.3333, 0.5, 0.248], ["H", 0.5, 0.8333, 0.248], ["H", 0.5, 0.3333, 0.248], ["H", 0.6667, 0.6667, 0.248], ["H", 0.8333, 0.0, 0.248], ["H", 0.6667, 0.1667, 0.248], ["H", 0.8333, 0.5, 0.248], ["H", 0.0, 0.8333, 0.248], ["H", 0.0, 0.3333, 0.248], ["O", 0.1834, 0.077, 0.8639], ["O", 0.3289, 0.1645, 0.6135], ["N", 0.8236, 0.3521, 0.8091], ["N", 0.8411, 0.6707, 0.7134], ["Zn", 0.2816, 0.5703, 0.8235], ["N", 0.478, 0.5023, 0.7124], ["Zn", 0.1771, 0.5027, 0.6331], ["N", 0.8651, 0.6552, 0.9638], ["O", 0.3345, 0.0138, 0.6608], ["Zn", 0.7033, 0.3141, 0.779], ["Sc", 0.8107, 0.6858, 0.8726], ["Zn", 0.023, 0.9294, 0.7709], ["N", 0.9979, 0.1867, 0.8284], ["N", 0.6543, 0.3312, 0.6124], ["Sc", 0.0048, 0.5624, 0.9016], ["Zn", 0.1306, 0.2629, 0.7991], ["Zn", 0.6887, 0.363, 0.8379], ["Zn", 0.4173, 0.3086, 0.7834], ["Zn", 0.5125, 0.6842, 0.948], ["N", 0.1728, 0.8412, 0.6164], ["O", 0.3145, 0.9024, 0.7744], ["O", 0.6765, 0.3439, 0.966], ["Sc", 0.7899, 0.6742, 0.7959], ["Zn", 0.6361, 0.8253, 0.7935], ["N", 0.9389, 0.4254, 0.868], ["Sc", 0.3485, 0.847, 0.6389], ["N", 0.9806, 0.7286, 0.7775], ["Sc", 0.1783, 0.8979, 0.8783], ["O", 0.6095, 0.2651, 0.8751], ["O", 0.6731, 0.2398, 0.6652], ["Zn", 0.3465, 0.0228, 0.9424], ["O", 0.3774, 0.37, 0.9077], ["Sc", 0.233, 0.7315, 0.7442], ["Zn", 0.9233, 0.6057, 0.7404], ["N", 0.55, 0.29, 0.7594], ["O", 0.7588, 0.538, 0.9058], ["O", 0.3929, 0.6942, 0.7339], ["Zn", 0.6742, 0.0246, 0.7464], ["O", 0.5194, 0.8946, 0.6684], ["N", 0.9996, 0.0086, 0.9602], ["N", 0.9912, 0.9995, 0.6156], ["Sc", 0.4972, 0.5092, 0.8364], ["Zn", 0.9973, 0.8371, 0.9445], ["O", 0.4716, 0.3127, 0.8236], ["O", 0.519, 0.0336, 0.7217], ["Zn", 0.6616, 0.0195, 0.9487], ["O", 0.1575, 0.33, 0.614], ["O", 0.1853, 0.8152, 0.7126], ["N", 0.2691, 0.3483, 0.7707], ["O", 0.6571, 0.6865, 0.7649], ["Sc", 0.5039, 0.1727, 0.6366], ["Zn", 0.6678, 0.9981, 0.6326], ["Sc", 0.7915, 0.2484, 0.891], ["Zn", 0.8164, 0.3337, 0.6322], ["O", 0.52, 0.7635, 0.9087], ["Zn", 0.5638, 0.4008, 0.893], ["N", 0.5102, 0.5113, 0.9624], ["Zn", 0.8845, 0.4739, 0.958], ["Zn", 0.9977, 0.6639, 0.6245], ["O", 0.6872, 0.0705, 0.8597], ["O", 0.1816, 0.858, 0.9643], ["O", 0.6565, 0.8304, 0.6121], ["O", 0.0221, 0.7714, 0.9043], ["Zn", 0.3443, 0.337, 0.9477], ["Zn", 0.6595, 0.5021, 0.6237], ["Sc", 0.1607, 0.0065, 0.6381], ["Sc", 0.9717, 0.1571, 0.9369], ["Sc", 0.984, 0.9879, 0.8376], ["O", 0.8421, 0.1761, 0.9676], ["O", 0.4775, 0.6356, 0.8068], ["O", 0.3608, 0.9665, 0.8362], ["Sc", 0.5129, 0.7418, 0.6933], ["O", 0.6688, 0.8526, 0.9663], ["N", 0.6534, 0.0126, 0.788], ["N", 0.502, 0.0041, 0.6145], ["O", 0.0258, 0.7716, 0.8461], ["O", 0.0363, 0.9721, 0.6752], ["Sc", 0.9361, 0.0644, 0.6986], ["N", 0.2894, 0.4525, 0.8544], ["O", 0.1575, 0.3326, 0.9638], ["O", 0.4858, 0.4978, 0.6117], ["N", 0.3571, 0.9553, 0.9046], ["O", 0.3148, 0.1432, 0.7238], ["N", 0.0011, 0.4894, 0.6175], ["Sc", 0.441, 0.5624, 0.7538], ["Zn", 0.6844, 0.5362, 0.9445], ["Zn", 0.4921, 0.6508, 0.6344], ["O", 0.4994, 0.0115, 0.9664], ["O", 0.9149, 0.3881, 0.9252], ["O", 0.0535, 0.2396, 0.8986], ["Zn", 0.999, 0.555, 0.8376], ["Zn", 0.786, 0.7966, 0.7333], ["Zn", 0.1521, 0.5103, 0.9488], ["O", 0.8245, 0.1694, 0.6109], ["Zn", 0.8219, 0.8316, 0.6342], ["N", 0.0445, 0.5207, 0.7458], ["O", 0.3397, 0.1714, 0.9652], ["Zn", 0.2945, 0.4299, 0.6917], ["O", 0.1429, 0.0215, 0.8054], ["O", 0.7677, 0.0739, 0.915], ["Zn", 0.0656, 0.341, 0.859], ["O", 0.114, 0.2782, 0.7059], ["Zn", 0.9986, 0.3557, 0.7254], ["O", 0.7268, 0.5664, 0.8337], ["N", 0.1554, 0.6274, 0.8106], ["Zn", 0.4705, 0.9668, 0.8033], ["Zn", 0.4886, 0.3377, 0.7246], ["Zn", 0.221, 0.2525, 0.8813], ["N", 0.8298, 0.6736, 0.6153], ["Zn", 0.0041, 0.4889, 0.7852], ["O", 0.8287, 0.1734, 0.7205], ["Sc", 0.6702, 0.0909, 0.6897], ["O", 0.6454, 0.7049, 0.6637], ["O", 0.3186, 0.5775, 0.6651], ["O", 0.8299, 0.8652, 0.8086], ["Zn", 0.3496, 0.7901, 0.9248], ["Zn", 0.9822, 0.1618, 0.6309], ["O", 0.6986, 0.8952, 0.7141], ["N", 0.332, 0.6783, 0.9619], ["Zn", 0.1809, 0.2023, 0.7389], ["O", 0.5751, 0.5883, 0.8743], ["Sc", 0.3806, 0.5599, 0.8921], ["Sc", 0.1517, 0.819, 0.8068], ["Zn", 0.3136, 0.1241, 0.8305], ["Zn", 0.0189, 0.8164, 0.6974], ["Zn", 0.3382, 0.0041, 0.7003], ["Sc", 0.7922, 0.1476, 0.8213], ["O", 0.8411, 0.8826, 0.8706], ["O", 0.3409, 0.6785, 0.6125], ["O", 0.9856, 0.0105, 0.7394], ["O", 0.2069, 0.5898, 0.9082], ["Zn", 0.4215, 0.0812, 0.752], ["Zn", 0.4928, 0.0432, 0.8728], ["Zn", 0.6942, 0.9141, 0.8873], ["Zn", 0.6694, 0.589, 0.6924], ["O", 0.8373, 0.086, 0.6635]]}, "structure_after_r2scan": {"lattice_angstrom": [[9.228, 5.328, 0.0], [-9.228, 5.328, 0.0], [0.0, 0.0, 47.467]], "sites_fractional": [["Si", 0.9985, 0.4947, 0.5794], ["Si", 0.1671, 0.8347, 0.5787], ["Si", 0.997, 0.9981, 0.5786], ["Si", 0.1636, 0.3299, 0.5785], ["Si", 0.3331, 0.6683, 0.5768], ["Si", 0.3311, 0.1661, 0.5782], ["Si", 0.4943, 0.4973, 0.5766], ["Si", 0.6637, 0.8311, 0.5767], ["Si", 0.4994, 0.0011, 0.5777], ["Si", 0.6635, 0.333, 0.5767], ["Si", 0.8323, 0.6676, 0.5781], ["Si", 0.8296, 0.1654, 0.5759], ["C", 0.1643, 0.6651, 0.5653], ["C", 0.3324, 0.0004, 0.5646], ["C", 0.1648, 0.1655, 0.565], ["C", 0.3288, 0.4989, 0.5646], ["C", 0.4988, 0.8336, 0.564], ["C", 0.496, 0.3322, 0.5639], ["C", 0.664, 0.6648, 0.5642], ["C", 0.8307, 0.9982, 0.5642], ["C", 0.6646, 0.1665, 0.5635], ["C", 0.8341, 0.5002, 0.5648], ["C", 0.9996, 0.8333, 0.5647], ["C", 0.9989, 0.3313, 0.5644], ["Si", 0.1656, 0.6662, 0.5249], ["Si", 0.3329, 0.9999, 0.5247], ["Si", 0.1663, 0.1663, 0.5248], ["Si", 0.3321, 0.4994, 0.5245], ["Si", 0.4998, 0.8336, 0.5243], ["Si", 0.499, 0.3328, 0.5243], ["Si", 0.6665, 0.6663, 0.5244], ["Si", 0.833, 0.9995, 0.5244], ["Si", 0.666, 0.1665, 0.5241], ["Si", 0.8342, 0.5003, 0.5248], ["Si", 0.0001, 0.8333, 0.5248], ["Si", 1.0, 0.3334, 0.5245], ["C", 0.1667, 0.5, 0.5111], ["C", 0.3333, 0.8333, 0.5111], ["C", 0.1667, 1.0, 0.5111], ["C", 0.3333, 0.3333, 0.5111], ["C", 0.5, 0.6667, 0.5111], ["C", 0.5, 0.1667, 0.5111], ["C", 0.6667, 0.5, 0.5111], ["C", 0.8333, 0.8333, 0.5111], ["C", 0.6667, 1.0, 0.5111], ["C", 0.8333, 0.3333, 0.5111], ["C", 0.0, 0.6667, 0.5111], ["C", 0.0, 0.1667, 0.5111], ["Si", 0.1667, 0.5, 0.4712], ["Si", 0.3333, 0.8333, 0.4712], ["Si", 0.1667, 1.0, 0.4712], ["Si", 0.3333, 0.3333, 0.4712], ["Si", 0.5, 0.6667, 0.4712], ["Si", 0.5, 0.1667, 0.4712], ["Si", 0.6667, 0.5, 0.4712], ["Si", 0.8333, 0.8333, 0.4712], ["Si", 0.6667, 1.0, 0.4712], ["Si", 0.8333, 0.3333, 0.4712], ["Si", 0.0, 0.6667, 0.4712], ["Si", 0.0, 0.1667, 0.4712], ["C", 0.1667, 0.6667, 0.458], ["C", 0.3333, 0.0, 0.458], ["C", 0.1667, 0.1667, 0.458], ["C", 0.3333, 0.5, 0.458], ["C", 0.5, 0.8333, 0.458], ["C", 0.5, 0.3333, 0.458], ["C", 0.6667, 0.6667, 0.458], ["C", 0.8333, 0.0, 0.458], ["C", 0.6667, 0.1667, 0.458], ["C", 0.8333, 0.5, 0.458], ["C", 0.0, 0.8333, 0.458], ["C", 0.0, 0.3333, 0.458], ["Si", 0.1667, 0.6667, 0.4182], ["Si", 0.3333, 0.0, 0.4182], ["Si", 0.1667, 0.1667, 0.4182], ["Si", 0.3333, 0.5, 0.4182], ["Si", 0.5, 0.8333, 0.4182], ["Si", 0.5, 0.3333, 0.4182], ["Si", 0.6667, 0.6667, 0.4182], ["Si", 0.8333, 0.0, 0.4182], ["Si", 0.6667, 0.1667, 0.4182], ["Si", 0.8333, 0.5, 0.4182], ["Si", 0.0, 0.8333, 0.4182], ["Si", 0.0, 0.3333, 0.4182], ["C", 1.0, 0.5, 0.4051], ["C", 0.1667, 0.8333, 0.4051], ["C", 0.0, 0.0, 0.4051], ["C", 0.1667, 0.3333, 0.4051], ["C", 0.3333, 0.6667, 0.4051], ["C", 0.3333, 0.1667, 0.4051], ["C", 0.5, 0.5, 0.4051], ["C", 0.6667, 0.8333, 0.4051], ["C", 0.5, 1.0, 0.4051], ["C", 0.6667, 0.3333, 0.4051], ["C", 0.8333, 0.6667, 0.4051], ["C", 0.8333, 0.1667, 0.4051], ["Si", 1.0, 0.5, 0.3652], ["Si", 0.1667, 0.8333, 0.3652], ["Si", 0.0, 0.0, 0.3652], ["Si", 0.1667, 0.3333, 0.3652], ["Si", 0.3333, 0.6667, 0.3652], ["Si", 0.3333, 0.1667, 0.3652], ["Si", 0.5, 0.5, 0.3652], ["Si", 0.6667, 0.8333, 0.3652], ["Si", 0.5, 1.0, 0.3652], ["Si", 0.6667, 0.3333, 0.3652], ["Si", 0.8333, 0.6667, 0.3652], ["Si", 0.8333, 0.1667, 0.3652], ["C", 0.1667, 0.6667, 0.3519], ["C", 0.3333, 0.0, 0.3519], ["C", 0.1667, 0.1667, 0.3519], ["C", 0.3333, 0.5, 0.3519], ["C", 0.5, 0.8333, 0.3519], ["C", 0.5, 0.3333, 0.3519], ["C", 0.6667, 0.6667, 0.3519], ["C", 0.8333, 0.0, 0.3519], ["C", 0.6667, 0.1667, 0.3519], ["C", 0.8333, 0.5, 0.3519], ["C", 0.0, 0.8333, 0.3519], ["C", 0.0, 0.3333, 0.3519], ["H", 0.1667, 0.6667, 0.3293], ["H", 0.3333, 0.0, 0.3293], ["H", 0.1667, 0.1667, 0.3293], ["H", 0.3333, 0.5, 0.3293], ["H", 0.5, 0.8333, 0.3293], ["H", 0.5, 0.3333, 0.3293], ["H", 0.6667, 0.6667, 0.3293], ["H", 0.8333, 0.0, 0.3293], ["H", 0.6667, 0.1667, 0.3293], ["H", 0.8333, 0.5, 0.3293], ["H", 0.0, 0.8333, 0.3293], ["H", 0.0, 0.3333, 0.3293], ["Si", 0.0013, 0.5017, 0.0076], ["Si", 0.1692, 0.8386, 0.9983], ["Si", 0.0003, 0.9998, 0.9961], ["Si", 0.17, 0.3323, 0.9991], ["Si", 0.3355, 0.6702, 0.9971], ["Si", 0.3349, 0.1647, 0.9995], ["Si", 0.5047, 0.502, 0.9983], ["Si", 0.6706, 0.8362, 0.0003], ["Si", 0.5, 1.0, 0.0006], ["Si", 0.6637, 0.3286, 0.9999], ["Si", 0.8413, 0.6669, 0.9991], ["Si", 0.8332, 0.1652, 0.0013], ["C", 0.1693, 0.6702, 0.0122], ["C", 0.3344, 0.0, 0.0134], ["C", 0.1673, 0.1661, 0.0119], ["C", 0.3349, 0.5016, 0.0115], ["C", 0.5004, 0.8328, 0.013], ["C", 0.5001, 0.3334, 0.0128], ["C", 0.6716, 0.6677, 0.0122], ["C", 0.8369, 0.0011, 0.0133], ["C", 0.6673, 0.1659, 0.0138], ["C", 0.8315, 0.4969, 0.0143], ["C", 0.0029, 0.8359, 0.0123], ["C", 0.0035, 0.3341, 0.013], ["Si", 0.1678, 0.6682, 0.0533], ["Si", 0.3331, 0.0002, 0.0529], ["Si", 0.1668, 0.1662, 0.0522], ["Si", 0.3343, 0.5003, 0.052], ["Si", 0.4999, 0.8327, 0.0526], ["Si", 0.4995, 0.3331, 0.0526], ["Si", 0.6678, 0.6671, 0.0523], ["Si", 0.8339, 0.9994, 0.0527], ["Si", 0.6659, 0.1658, 0.0532], ["Si", 0.8322, 0.4993, 0.0541], ["Si", 0.0004, 0.8349, 0.0522], ["Si", 0.0007, 0.3329, 0.0538], ["C", 0.1667, 0.5, 0.0662], ["C", 0.3333, 0.8333, 0.0662], ["C", 0.1667, 1.0, 0.0662], ["C", 0.3333, 0.3333, 0.0662], ["C", 0.5, 0.6667, 0.0662], ["C", 0.5, 0.1667, 0.0662], ["C", 0.6667, 0.5, 0.0662], ["C", 0.8333, 0.8333, 0.0662], ["C", 0.6667, 1.0, 0.0662], ["C", 0.8333, 0.3333, 0.0662], ["C", 0.0, 0.6667, 0.0662], ["C", 0.0, 0.1667, 0.0662], ["Si", 0.1667, 0.5, 0.1061], ["Si", 0.3333, 0.8333, 0.1061], ["Si", 0.1667, 1.0, 0.1061], ["Si", 0.3333, 0.3333, 0.1061], ["Si", 0.5, 0.6667, 0.1061], ["Si", 0.5, 0.1667, 0.1061], ["Si", 0.6667, 0.5, 0.1061], ["Si", 0.8333, 0.8333, 0.1061], ["Si", 0.6667, 1.0, 0.1061], ["Si", 0.8333, 0.3333, 0.1061], ["Si", 0.0, 0.6667, 0.1061], ["Si", 0.0, 0.1667, 0.1061], ["C", 0.1667, 0.6667, 0.1194], ["C", 0.3333, 0.0, 0.1194], ["C", 0.1667, 0.1667, 0.1194], ["C", 0.3333, 0.5, 0.1194], ["C", 0.5, 0.8333, 0.1194], ["C", 0.5, 0.3333, 0.1194], ["C", 0.6667, 0.6667, 0.1194], ["C", 0.8333, 0.0, 0.1194], ["C", 0.6667, 0.1667, 0.1194], ["C", 0.8333, 0.5, 0.1194], ["C", 0.0, 0.8333, 0.1194], ["C", 0.0, 0.3333, 0.1194], ["Si", 0.1667, 0.6667, 0.1591], ["Si", 0.3333, 0.0, 0.1591], ["Si", 0.1667, 0.1667, 0.1591], ["Si", 0.3333, 0.5, 0.1591], ["Si", 0.5, 0.8333, 0.1591], ["Si", 0.5, 0.3333, 0.1591], ["Si", 0.6667, 0.6667, 0.1591], ["Si", 0.8333, 0.0, 0.1591], ["Si", 0.6667, 0.1667, 0.1591], ["Si", 0.8333, 0.5, 0.1591], ["Si", 0.0, 0.8333, 0.1591], ["Si", 0.0, 0.3333, 0.1591], ["C", 1.0, 0.5, 0.1723], ["C", 0.1667, 0.8333, 0.1723], ["C", 0.0, 0.0, 0.1723], ["C", 0.1667, 0.3333, 0.1723], ["C", 0.3333, 0.6667, 0.1723], ["C", 0.3333, 0.1667, 0.1723], ["C", 0.5, 0.5, 0.1723], ["C", 0.6667, 0.8333, 0.1723], ["C", 0.5, 1.0, 0.1723], ["C", 0.6667, 0.3333, 0.1723], ["C", 0.8333, 0.6667, 0.1723], ["C", 0.8333, 0.1667, 0.1723], ["Si", 1.0, 0.5, 0.2122], ["Si", 0.1667, 0.8333, 0.2122], ["Si", 0.0, 0.0, 0.2122], ["Si", 0.1667, 0.3333, 0.2122], ["Si", 0.3333, 0.6667, 0.2122], ["Si", 0.3333, 0.1667, 0.2122], ["Si", 0.5, 0.5, 0.2122], ["Si", 0.6667, 0.8333, 0.2122], ["Si", 0.5, 1.0, 0.2122], ["Si", 0.6667, 0.3333, 0.2122], ["Si", 0.8333, 0.6667, 0.2122], ["Si", 0.8333, 0.1667, 0.2122], ["C", 0.1667, 0.6667, 0.2255], ["C", 0.3333, 0.0, 0.2255], ["C", 0.1667, 0.1667, 0.2255], ["C", 0.3333, 0.5, 0.2255], ["C", 0.5, 0.8333, 0.2255], ["C", 0.5, 0.3333, 0.2255], ["C", 0.6667, 0.6667, 0.2255], ["C", 0.8333, 0.0, 0.2255], ["C", 0.6667, 0.1667, 0.2255], ["C", 0.8333, 0.5, 0.2255], ["C", 0.0, 0.8333, 0.2255], ["C", 0.0, 0.3333, 0.2255], ["H", 0.1667, 0.6667, 0.248], ["H", 0.3333, 0.0, 0.248], ["H", 0.1667, 0.1667, 0.248], ["H", 0.3333, 0.5, 0.248], ["H", 0.5, 0.8333, 0.248], ["H", 0.5, 0.3333, 0.248], ["H", 0.6667, 0.6667, 0.248], ["H", 0.8333, 0.0, 0.248], ["H", 0.6667, 0.1667, 0.248], ["H", 0.8333, 0.5, 0.248], ["H", 0.0, 0.8333, 0.248], ["H", 0.0, 0.3333, 0.248], ["O", 0.1813, 0.062, 0.8637], ["O", 0.3291, 0.1597, 0.6132], ["N", 0.8292, 0.3222, 0.8069], ["N", 0.8423, 0.6443, 0.7115], ["Zn", 0.3002, 0.5557, 0.8221], ["N", 0.4757, 0.4766, 0.7104], ["Zn", 0.1769, 0.4982, 0.6329], ["N", 0.8637, 0.6471, 0.9637], ["O", 0.3355, 0.0074, 0.6605], ["Zn", 0.6975, 0.2944, 0.7801], ["Sc", 0.8139, 0.6611, 0.8736], ["Zn", 0.0098, 0.9083, 0.7724], ["N", 0.0012, 0.1671, 0.8264], ["N", 0.6543, 0.3284, 0.6124], ["Sc", 0.0163, 0.5527, 0.9023], ["Zn", 0.1343, 0.2455, 0.7971], ["Zn", 0.7571, 0.3682, 0.8423], ["Zn", 0.4109, 0.2836, 0.7826], ["Zn", 0.5119, 0.6783, 0.9481], ["N", 0.1744, 0.8379, 0.6156], ["O", 0.3166, 0.8813, 0.7729], ["O", 0.6733, 0.3349, 0.9658], ["Sc", 0.7884, 0.6472, 0.7955], ["Zn", 0.6384, 0.7976, 0.7922], ["N", 0.9466, 0.4203, 0.8668], ["Sc", 0.3488, 0.8427, 0.6381], ["N", 0.9792, 0.7067, 0.7766], ["Sc", 0.1845, 0.8873, 0.8785], ["O", 0.6311, 0.2491, 0.8751], ["O", 0.6751, 0.2308, 0.665], ["Zn", 0.3468, 0.0107, 0.9424], ["O", 0.3735, 0.3416, 0.907], ["Sc", 0.2338, 0.7082, 0.7427], ["Zn", 0.9222, 0.5804, 0.7397], ["N", 0.5498, 0.2715, 0.7586], ["O", 0.7649, 0.5129, 0.908], ["O", 0.3935, 0.6702, 0.7323], ["Zn", 0.672, 0.9957, 0.7448], ["O", 0.5217, 0.8824, 0.6674], ["N", 0.9984, 0.0023, 0.9598], ["N", 0.9943, 0.9968, 0.6149], ["Sc", 0.5051, 0.4787, 0.8371], ["Zn", 0.9985, 0.8304, 0.9448], ["O", 0.4605, 0.2879, 0.8218], ["O", 0.5187, 0.0104, 0.7206], ["Zn", 0.6607, 0.0102, 0.9494], ["O", 0.1576, 0.3265, 0.6135], ["O", 0.1865, 0.7861, 0.7097], ["N", 0.2672, 0.3265, 0.7677], ["O", 0.66, 0.6616, 0.7633], ["Sc", 0.5037, 0.1696, 0.6366], ["Zn", 0.6673, 0.9929, 0.6318], ["Sc", 0.8196, 0.2132, 0.8875], ["Zn", 0.8171, 0.3316, 0.632], ["O", 0.5262, 0.7466, 0.9075], ["Zn", 0.5688, 0.3694, 0.8943], ["N", 0.5059, 0.5038, 0.9618], ["Zn", 0.8673, 0.4701, 0.9546], ["Zn", 0.9986, 0.6616, 0.6252], ["O", 0.7018, 0.0511, 0.8585], ["O", 0.1785, 0.849, 0.964], ["O", 0.6574, 0.8258, 0.6119], ["O", 0.0233, 0.7528, 0.9035], ["Zn", 0.347, 0.3252, 0.9475], ["Zn", 0.6602, 0.5001, 0.6252], ["Sc", 0.1601, 0.9993, 0.6375], ["Sc", 0.9747, 0.1526, 0.9385], ["Sc", 0.988, 0.9683, 0.8371], ["O", 0.8402, 0.1695, 0.9672], ["O", 0.4928, 0.6062, 0.8068], ["O", 0.3695, 0.9497, 0.836], ["Sc", 0.5128, 0.727, 0.6921], ["O", 0.6698, 0.8443, 0.9659], ["N", 0.6488, 0.9804, 0.7861], ["N", 0.5022, 0.002, 0.6141], ["O", 0.0408, 0.7605, 0.8456], ["O", 0.0246, 0.945, 0.674], ["Sc", 0.9316, 0.0419, 0.698], ["N", 0.2953, 0.4342, 0.854], ["O", 0.1593, 0.3237, 0.9633], ["O", 0.4865, 0.493, 0.6113], ["N", 0.3639, 0.9468, 0.904], ["O", 0.3158, 0.1191, 0.7227], ["N", 0.0018, 0.4871, 0.6173], ["Sc", 0.4433, 0.5374, 0.7517], ["Zn", 0.679, 0.5341, 0.9442], ["Zn", 0.4913, 0.645, 0.6336], ["O", 0.4993, 0.0052, 0.9661], ["O", 0.9658, 0.4042, 0.932], ["O", 0.0295, 0.2205, 0.8955], ["Zn", 0.0489, 0.5742, 0.841], ["Zn", 0.7899, 0.7721, 0.732], ["Zn", 0.1701, 0.5012, 0.9455], ["O", 0.8254, 0.1659, 0.6109], ["Zn", 0.8264, 0.8285, 0.6341], ["N", 0.0478, 0.5002, 0.7459], ["O", 0.3383, 0.1602, 0.9649], ["Zn", 0.2912, 0.4138, 0.6908], ["O", 0.1459, 0.0003, 0.8049], ["O", 0.7671, 0.055, 0.9157], ["Zn", 0.0745, 0.3351, 0.8538], ["O", 0.1124, 0.2552, 0.7042], ["Zn", 0.0006, 0.3323, 0.726], ["O", 0.7382, 0.5444, 0.8343], ["N", 0.1733, 0.6156, 0.8091], ["Zn", 0.4689, 0.9381, 0.8027], ["Zn", 0.4897, 0.3146, 0.7234], ["Zn", 0.2096, 0.2365, 0.881], ["N", 0.8305, 0.6696, 0.6148], ["Zn", 0.0081, 0.4682, 0.7862], ["O", 0.8281, 0.1523, 0.7203], ["Sc", 0.6732, 0.081, 0.6889], ["O", 0.6424, 0.6859, 0.663], ["O", 0.3194, 0.5649, 0.6647], ["O", 0.8384, 0.8467, 0.8065], ["Zn", 0.3583, 0.7821, 0.923], ["Zn", 0.983, 0.157, 0.6307], ["O", 0.7011, 0.873, 0.7131], ["N", 0.3293, 0.6726, 0.9608], ["Zn", 0.1795, 0.1758, 0.7372], ["O", 0.5833, 0.5587, 0.8756], ["Sc", 0.3911, 0.5405, 0.8918], ["Sc", 0.1555, 0.8031, 0.8045], ["Zn", 0.3161, 0.1013, 0.8312], ["Zn", 0.0204, 0.7949, 0.6963], ["Zn", 0.3386, 0.9795, 0.6997], ["Sc", 0.7913, 0.1174, 0.8182], ["O", 0.8414, 0.8568, 0.8695], ["O", 0.3406, 0.6757, 0.6122], ["O", 0.9842, 0.9849, 0.7385], ["O", 0.2224, 0.5843, 0.9041], ["Zn", 0.4254, 0.0617, 0.7515], ["Zn", 0.505, 0.0349, 0.8728], ["Zn", 0.7021, 0.8919, 0.8882], ["Zn", 0.6672, 0.5679, 0.6915], ["O", 0.8357, 0.0702, 0.6631]]}, "definitions": "The barrier for holes is the channel's valence edge less the insulator's, and that for electrons is the insulator's conduction edge less the channel's. By our own rule, the glass's valence edge passes over one filled level for every 20 anions, which in oxides usually puts it 0.2 to 0.7 eV under the highest, and with nitrogen can put it further. Its conduction edge passes over up to as many empty levels that are spread over fewer than ten atoms.", "run_times": ["r²SCAN and HSE06 on the channel's crystal (8 atoms): 8 s on 16 vCPUs (Intel Xeon).", "melt, quench and vibrations of the glass with PET-MAD, 6 runs (134 atoms): 1,525 to 3,620 s each on 4 vCPUs (AMD EPYC, Intel Xeon).", "r²SCAN relaxation of the glass in the DFT code, 6 runs (134 atoms): 184 to 1,358 s each on 16 vCPUs (Intel Xeon).", "levels of the glass in the DFT code, once with HSE06 and twice with dielectric-dependent PBE0, 6 runs (134 atoms): 688 to 2,129 s each on 16 vCPUs (Intel Xeon).", "melt and quench of the insulator on the channel with PET-MAD, 10 runs (304 atoms): 713 to 1,803 s each on 16 vCPUs (AMD EPYC, Intel Xeon).", "r²SCAN relaxation of the stack in the DFT code, 10 runs (400 atoms): 413 to 1,052 s each on 16 vCPUs (AMD EPYC, Intel Xeon)."]}